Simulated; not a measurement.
{"formula": "Na2PtSe2", "space_group": "Cmc2_1", "property": "relaxed structure and formation energy", "method": {"name": "r²SCAN", "program": "our DFT code", "known_error": "On compounds other than oxides and halides in our tests, it missed measured formation enthalpies by 0.06 eV per atom and volumes by 1.6% on average. Its competing phases and elements may have used any of our builds. Put on one zero, their energies agreed within 0.13 meV per atom in nine of ten, but about one magnetic run in fifty ended in another state."}, "notes": ["A learned potential took the relaxation's first steps, and DFT finished it. No distortion of lower symmetry was looked for, except any that an order of spins or orbitals brings, so the crystal may be unstable against one.", "The values with spin–orbit coupling rest on a further run, with no atom moved. All the others leave it out. In our tests on six compounds, our DFT code and VASP differed by 0.01 eV per atom on average in the coupling's effect on the formation energy.", "The hull is built from a list of measured and predicted phases of these elements, in the same method. Most of those were relaxed by a learned potential and then loosely by DFT, which in a few left the potential's cell as it was.", "In our tests the cohesive energies of 22 transition metals missed by 0.4 eV per atom on average, and a compound carries its elements' errors in proportion.", "A label such as Na1 counts that element's sites, in the structure's order.", "The formation energy is relative to bcc Na, fcc Pt and trigonal Se.", "The gap in r²SCAN is typically 20 to 30% too narrow, by our tests."], "structure": {"cell": {"a": 3.709, "b": 10.748, "c": 11.309}, "sites": [["Na", "4a", 0, 0.0618, 0], ["Na", "4a", 0, 0.3253, 0.2287], ["Pt", "4a", 0, 0.3632, 0.882], ["Se", "4a", 0, 0.0511, 0.2611], ["Se", "4a", 0, 0.2225, 0.503]], "relaxed_in": "r²SCAN", "before_relaxation": {"source": "a calculated one from the Materials Project", "space_group": "Cmc2_1", "cell": {"a": 3.707, "b": 10.717, "c": 11.292}, "sites": [["Na", "4a", 0, 0.063, 0], ["Na", "4a", 0, 0.3255, 0.2312], ["Pt", "4a", 0, 0.3638, 0.8836], ["Se", "4a", 0, 0.0512, 0.2615], ["Se", "4a", 0, 0.2214, 0.5055]]}}, "values": {"formation_energy_eV_per_atom": -0.968, "energy_above_hull_meV_per_atom": 0, "cohesive_energy_eV_per_atom": 3.55, "band_gap_eV": 1.15, "gap_is_direct": false, "least_direct_gap_eV": 1.66, "density_g_per_cm3": 5.88, "volume_Å3_per_atom": 22.54, "magnetic_order": "none", "formation_energy_with_spin_orbit_eV_per_atom": -0.952, "band_gap_with_spin_orbit_eV": 1.13, "least_direct_gap_with_spin_orbit_eV": 1.52, "dimensions_of_bonding": 3, "is_polar": true, "nearest_neighbours_Å": {"Pt–Se": 2.48, "Na–Se": 2.95}, "neighbours": {"Na1": "5 Se at 2.95 to 3.06 Å and 2 Pt at 3.13 Å", "Na2": "6 Se at 2.97 to 3.29 Å and 2 Pt at 3.25 Å [distorted NaSe₆ trigonal prism]", "Pt": "4 Se at 2.48 Å and 2 Na at 3.13 Å [PtSe₄ square, angles 83 to 97°]", "Se1": "2 Pt at 2.48 Å (97° apart) and 5 Na at 2.95 to 3.08 Å", "Se2": "2 Pt at 2.48 Å (97° apart) and 6 Na at 2.97 to 3.29 Å"}, "shortest_distances_of_other_pairs_Å": {"Na–Na": 3.71, "Pt–Pt": 3.71}, "lowest_mixture_of_other_formulas": [{"formula": "Na2Se", "space_group": "Fm-3m", "share_of_atoms": 0.48, "formation_energy_eV_per_atom": -1.266, "structure_is_from": "the Materials Project"}, {"formula": "NaPt2Se3", "space_group": "P6_3mc", "share_of_atoms": 0.48, "formation_energy_eV_per_atom": -0.679, "structure_is_from": "the Materials Project"}, {"formula": "Pt", "share_of_atoms": 0.04}], "energy_above_that_mixture_meV_per_atom": -34}, "notes_on_the_results": {"notes": ["Through its 5 Se, Na1 shares a face with 1 Na, edges with 5 Na and 3 Pt, and corners with 10 Na (Na–Se–Na 77 to 158°) and 4 Pt. Through its 6 Se, Na2 shares a face with 1 Na, edges with 7 Na and 4 Pt, and corners with 10 Na (Na–Se–Na 120 to 144°) and 4 Pt. Through its 4 Se, Pt shares edges with 7 Na and 2 Pt, and corners with 8 Na.", "An estimate puts this formula's other structure higher. It rests on a stored DFT result in our DFT code's r²SCAN+rVV10, shifted by a fit to the scale of our DFT code's r²SCAN. Only the shift depends on a structure that a learned potential relaxed. The nearest is in space group Immm, and is estimated to lie about 25 meV per atom higher.", "The relaxed crystal is itself among the listed phases, one from the Materials Project, and the Materials Project or the COD lists a sample in its space group.", "No moments survive from a start with parallel spins.", "The band gap is indirect, from the zone-boundary point k = (0, 1, 0) to a point near k = (0.25, 0.12, 0.01). The least direct gap lies at a point near k = (0.22, 0, 0). Here k is in the reciprocal axes of the conventional cell."]}, "run_times": {"relaxation_and_ground_state": ["Our DFT code, r²SCAN single point, 3 runs (10 atoms): from 9 s (24 k-points) to 38 s (180 k-points) on 4 vCPUs (AMD EPYC), summing to 77 s.", "Our DFT code, r²SCAN relaxation (10 atoms, 48 k-points, 4 steps): 19 s on 4 vCPUs (AMD EPYC).", "Our DFT code, r²SCAN single point with band energies, 3 runs (10 atoms, 48 k-points): from 14 s (bands at 27 k-points) to 25 s (bands at 52 k-points) on 4 vCPUs (AMD EPYC), summing to 60 s.", "Our DFT code, r²SCAN+SOC single point with band energies (10 atoms, 24 k-points, bands at 13 k-points): 12 s on 16 vCPUs (AMD EPYC).", "Together these used 14 vCPU-minutes."]}}